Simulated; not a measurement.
{"formula": "K3Be2PaO6", "space_group": "P-3m1", "property": "band gap", "method": {"name": "HSE06, without phonons or spin–orbit coupling, but for the values that name the coupling", "program": "dft", "known_error": "In our three tests on gaps that end in an empty f level, HSE06 without spin–orbit coupling lay 0 to 1.1 eV above the measured optical gap."}, "notes": ["The change that spin–orbit coupling makes to the gap is from HSE06 made self-consistent with it.", "The remaining notes are on the crystal's structure and ground state.", "Few compounds of Pa have been made, so a missing competing phase is likelier than usual."], "structure": {"cell": {"a": 5.685, "c": 6.906}, "sites": [["K", "1a", 0, 0, 0], ["K", "2d", "1/3", "2/3", 0.2614], ["Be", "2d", "1/3", "2/3", 0.6965], ["Pa", "1b", 0, 0, 0.5], ["O", "6i", 0.1766, 0.8234, 0.692]], "relaxed_in": "r²SCAN", "starting_structure": "a calculated one from the Alexandria database"}, "values": {"band_gap_eV": 4.48, "gap_type": "direct", "valence_top_at": "Γ", "conduction_bottom_at": "Γ", "least_direct_gap_eV": 4.48, "band_gap_with_spin_orbit_eV": 4.48, "least_direct_gap_with_spin_orbit_eV": 4.48}, "ground_state": {"method": "r²SCAN", "program": "dft", "energy_above_hull_meV_per_atom": 54, "band_gap_eV": 3.46, "band_gap_with_spin_orbit_eV": 3.45, "magnetic_order": "none"}, "run_times": {"this_property": ["HSE06 single point with band energies (12 atoms, 36 k-points, bands at 3 k-points): 29 s on 16 vCPUs (Intel Xeon).", "HSE06 single point (12 atoms, 18 k-points): 21 s on 16 vCPUs (Intel Xeon).", "HSE06+SOC single point (12 atoms, 18 k-points): 36 s on 16 vCPUs (AMD EPYC).", "Together these used 23 vCPU-minutes."]}}